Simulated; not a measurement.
{"formula": "AcRuSiH", "space_group": "P4/nmm", "property": "Bader charges", "method": {"name": "r²SCAN, with Bader's analysis of the density", "program": "our DFT code", "known_error": "In our tests on over 100 crystals, our DFT code's and VASP's mean charges of an element differed by 0.01 e in the median, and by about 0.3 e at most, in perchlorates, where our DFT code's match a calculation with all the electrons."}, "notes": ["A Bader charge is not an oxidation state: in a salt it's usually smaller, and in an alloy it also counts how the atoms share the space.", "Our own script averages the atoms' charges, and gives any maximum of the density on a bond between two like atoms of a non-metal or metalloid to those atoms.", "Electrons between the atoms, as in an electride, count as an atom's unless the density has a maximum there.", "The values leave out spin–orbit coupling."], "structure": {"origin_choice": 2, "cell": {"a": 4.266, "c": 8.123}, "sites": [["Ac", "2c", 0.25, 0.25, 0.3209], ["Ru", "2a", 0.75, 0.25, 0], ["Si", "2c", 0.25, 0.25, 0.8705], ["H", "2b", 0.75, 0.25, 0.5]], "relaxed_in": "r²SCAN", "starting_structure": "a calculated one from the Alexandria database"}, "values": {"mean_charges_e": {"Ac": 1.83, "Ru": -1.07, "Si": -0.01, "H": -0.75}, "mean_basin_volumes_Å3": {"Ac": 24.8, "Ru": 19.9, "Si": 18.8, "H": 10.4}}, "ground_state": {"method": "r²SCAN", "program": "our DFT code", "energy_above_hull_meV_per_atom": 0, "magnetic_order": "none"}, "run_times": {"this_property": ["Our DFT code, r²SCAN single point with Bader charges (8 atoms, 576 k-points): 35 s on 4 vCPUs (Intel Xeon)."]}}